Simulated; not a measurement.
{"formula": "Nb2NiSe4", "space_group": "C2/m", "property": "plasma frequency and Fermi velocity", "method": {"name": "r²SCAN", "program": "The DFT code and BoltzTraP2 26.3.1", "known_error": "In our tests on 28 metals, its plasma frequencies missed the measured ones by 13% in the median and were mostly too high, most of all in the magnets Fe and FeSn, at 1.7 and 2.6 times the measured."}, "notes": ["BoltzTraP2 interpolated the bands from 1093 irreducible k-points. The sums over the Fermi surface are at 300 K, without spin–orbit coupling, averaged over magnetic domains. The plasma frequency is Drude's, unscreened. All electrons are taken to have one mean free path λ, which isn't calculated. Correlations that make electrons heavier are left out.", "These are the figures of the magnetic order that is given, and can change much with that order.", "The remaining notes are on the crystal's structure and ground state.", "Without a U, r²SCAN can turn an insulating sulfide or selenide with moments into a metal, as r²SCAN did GaV₄S₈ in our tests, though most such metals had no gap in HSE06 either.", "r²SCAN can give a metal moments that are too large, or that the real one lacks, and can choose the wrong order."], "caution": "The crystal's structure or ground state is in some doubt; see the notes after the results.", "structure": {"cell": {"a": 13.549, "b": 3.533, "c": 6.336, "beta": 117.22}, "sites": [["Ni", "2a", 0, 0, 0], ["Nb", "4i", 0.255, 0, 0.315], ["Se", "4i", 0.1006, 0, 0.4436], ["Se", "4i", 0.3665, 0, 0.0263]], "relaxed_in": "r²SCAN", "starting_structure": "a calculated one from the Alexandria database"}, "values": {"plasma_frequency_eV": 1.52, "rms_fermi_velocity_1e5_m_per_s": 1.88, "resistivity_times_mean_free_path_1e-16_ohm_m2": 44.7, "lowest_plasma_frequency_eV": 1.16, "highest_plasma_frequency_eV": 1.92, "resistivity_times_mean_free_path_along_best_axis_1e-16_ohm_m2": 27.9, "resistivity_times_mean_free_path_along_worst_axis_1e-16_ohm_m2": 73.3}, "ground_state": {"method": "r²SCAN", "program": "dft", "energy_above_hull_meV_per_atom": 67, "magnetic_order": "antiferromagnetic"}, "notes_on_the_results": {"notes": ["The plasma frequency is 1.92 eV along b, 1.38 at 10° from the normal to the bc plane and 1.16 at 10° from c, with a root mean square of 1.52. On their own k-mesh, these sums have 0.48 states per eV and atom at the Fermi level.", "The resistivity times λ is 27.9 × 10⁻¹⁶ Ω m² along b, 56.5 normal to the bc plane and 73.3 along c, with a harmonic mean of 44.7.", "The remaining notes are on the crystal's structure and ground state.", "In its magnetic order, a distortion strains the crystal by up to 0.5% and shifts atoms by up to 0.03 Å, which is averaged out in the structure that is given."]}, "run_times": {"this_property": ["r²SCAN single point with band energies, 6 runs (14 atoms, 392 k-points, spin-polarised): from 77 s (bands at 170 k-points) to 1.9 min (bands at 546 k-points) on 16 vCPUs (AMD EPYC), summing to 10 min.", "BoltzTraP2, band interpolation and Boltzmann transport, 3 runs (14 atoms, 10 bands): from 4 s (170 irreducible k-points) to 8 s (1,093 irreducible k-points) on 4 vCPUs (AMD EPYC), summing to 16 s.", "Together these used 2.8 vCPU-hours."]}}